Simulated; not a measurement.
{"step": "NH* + O* → OH* + N*", "face": "γ-TiAl(110)", "about": "Part of a network of reactions for the thermal atomic layer deposition of TiAl on itself. The slab was cut from the crystal at rev-vdW-DF2's lattice (a = 2.808, c = 4.064 Å), and is 8.4 Å thick, with its lowest 57% of atoms held and Al outermost. Its indices are those of the usual four-atom cell, whose a is √2 times that one. In rev-vdW-DF2 it had the lowest surface energy, by only 1 to 3%, of 8 endings of 5 low-index faces that aren't polar, each in its smallest cell, at chemical potentials midway between those of the film's equilibria with its two neighbouring solids. In rev-vdW-DF2's tests of this slab with Cl, CO and an adatom, a finer k-mesh than the energies' moved an energy of adsorption by up to 0.02 eV (1.3%), a wider cell (where the site was the same) by 0.02 eV (1.4%), and more held layers by 0.09 eV (6.0%), where the percentages are of those energies' mean size. The film is taken to be this form of the crystal, though it may grow in another, or be amorphous. The clean slab has no moment in rev-vdW-DF2, but r²SCAN+rVV10 has a magnetic state that is 5 meV an atom lower, which isn't used.", "method": "Plane-wave PAW DFT in our DFT code. rev-vdW-DF2 made the structures and vibrations, from starts that learned potentials proposed, and r²SCAN+rVV10, optB88-vdW and RPBE are single points on those structures. optB88-vdW is close kin to rev-vdW-DF2, so their agreement shows little, and RPBE has no dispersion, so it binds large fragments too weakly. A star marks what is adsorbed. Each fragment is alone in its cell on a clean face, where a film that grows is crowded and rough. Energies are electronic, with no zero-point energy unless they say so. The slab is Al48Ti36, with its lowest 48 atoms held, in a cell of 1.37 nm² by 22.5 Å, with a dipole correction. Its k-mesh is 2×2 shifted for structures and 3×3 for energies, which are extrapolated from a Gaussian smearing of 0.2 eV. Each energy had a search for lower electronic states. rev-vdW-DF2's also tested for a magnet, and the other methods have spin only where it found one. Wavenumbers are with the slab held still, so by the reduced mass the stretch of a bond to one of its atoms is too low, by up to about half where that atom is much the lighter. Reactants and products are each at their lowest found, and apart, from runs that aren't among those timed here. Atoms count as bonded within 1.22 times the sum of their covalent radii plus 0.1 Å, and hollows of different stacking aren't told apart.", "search": "The learned potential PET-MAD began 18 scans and 40 guesses with the bonds half made, and refined the lowest, which it also tried at 24 other places. Another learned potential climbed from 32 copies of the lowest tops. DFT tried 3 of the lowest paths, and a lower one may exist. Moves between sites and conformers are taken to be faster than the step. One calculator jumped between all these structures, which is the likely cause of any warning on its trajectory's energy.", "known_errors": ["Against 15 barriers of small molecules on Ru, Rh, Ir and NiAl, derived from measurements (three are those of functionals that match molecular beams, one of them RPBE), the mean absolute error was 0.41 eV (46% of the mean size) in rev-vdW-DF2, 0.50 (55%) in r²SCAN+rVV10, 0.35 (39%) in optB88-vdW and 0.16 (18%) in RPBE. On average rev-vdW-DF2 put the 7 from the gas 0.56 eV (77%) too low, the 5 splittings on the surface 0.29 eV (31%) too low and the 3 recombinations 0.28 eV (22%) too high. In rev-vdW-DF2, 29 differences between them of over 0.2 eV (0.87 on average) were 58% off, and 86% had the right sign. So rev-vdW-DF2 missed our pass mark (0.2 eV and 25%, with differences under 50% off and 85% right in sign). RPBE met it. Trends between faces are barely tested. No measured case had a halogen, a precursor or a large ligand, or was on Mo or a silicide.", "A random 162 steps were searched again on PET-MAD alone, about three times as hard and from another seed. In rev-vdW-DF2 its top was over 0.1 eV lower (about 14% of a typical barrier) in 24, and that much higher in 11. Only 10 of the lower ones were converged saddles that lead to the products, and those were at most 0.5 eV lower.", "As a test of the program alone, VASP made r²SCAN+rVV10 single points on the same structures for 1099 steps of smaller fragments without spin. Its barriers differed from our DFT code's by a mean 0.004 eV (0.6% of their mean size), and by at most 0.03."], "outcome": "The top is a saddle that was converged on DFT's forces, with a negative curvature along its mode. DFT relaxations from its two sides gave the structures before and after it. Those could stop at 0.05 eV/Å, so either may be a shelf and no true minimum.", "top_above_the_reactants_eV": {"rev-vdW-DF2": 1.21, "r²SCAN+rVV10": 1.3, "optB88-vdW": 1.25, "RPBE": 1.18, "range": "0.12 eV, 10% of their mean size (0.09 eV without RPBE)"}, "reaction_energy_eV": {"rev-vdW-DF2": 0.62, "r²SCAN+rVV10": 0.59, "optB88-vdW": 0.65, "RPBE": 0.41, "range": "0.24 eV, 42% of their mean size (0.06 eV without RPBE)", "signs": "agree"}, "rates": {"about": "By transition-state theory, at kT/h over the highest in free energy of the top and the two sides, with no tunnelling, diffusion or count of equivalent paths. Where two fragments meet, a constant is per site, and is to be multiplied by both coverages. The adsorbate's atoms vibrate harmonically on a rigid slab, with imaginary modes and those under 50 cm⁻¹ raised to that, which understates the entropy of what is loosely bound.", "°C": [200, 300, 400], "forward": {"rev-vdW-DF2_zero_point_change_to_the_top_eV": -0.1, "rev-vdW-DF2_prefactor_over_the_top_at_300_°C_per_s": "7.2e+12", "log10_rate_constant_per_s": {"rev-vdW-DF2": [1.0, 3.1, 4.6], "r²SCAN+rVV10": [0.1, 2.4, 4.0], "optB88-vdW": [0.7, 2.8, 4.3], "RPBE": [1.4, 3.4, 4.8], "range": [1.3, 1.0, 0.8], "range_without_RPBE": [0.9, 0.7, 0.6]}}, "backward": {"rev-vdW-DF2_zero_point_change_to_the_top_eV": -0.11, "rev-vdW-DF2_prefactor_over_the_top_at_300_°C_per_s": "4.3e+12", "log10_rate_constant_per_s": {"rev-vdW-DF2": [7.6, 8.5, 9.1], "r²SCAN+rVV10": [6.3, 7.4, 8.2], "optB88-vdW": [7.5, 8.4, 9.1], "RPBE": [5.7, 6.9, 7.8], "range": [1.9, 1.6, 1.3], "range_without_RPBE": [1.3, 1.1, 0.9]}}}, "in_rev-vdW-DF2": {"apart": {"NH*": "N to 2 Al and 2 Ti", "O*": "O to 2 Al and 2 Ti", "N*": "N to 2 Al and 2 Ti", "OH*": "O to 2 Al"}, "along_the_path": {"before": {"eV_against_the_top_on_the_structures_mesh": -1.22, "parting_N1–H2_Å": 1.03, "forming_H2–O3_Å": 3.0, "bonded": "N to 2 Al and 2 Ti; O to 2 Al and 2 Ti"}, "top": {"eV_against_the_top_on_the_structures_mesh": 0.0, "parting_N1–H2_Å": 1.51, "forming_H2–O3_Å": 1.12, "bonded": "N to 2 Al and 2 Ti; H to 1 Ti; O to 2 Al and 2 Ti"}, "after": {"eV_against_the_top_on_the_structures_mesh": -0.02, "parting_N1–H2_Å": 1.79, "forming_H2–O3_Å": 1.02, "bonded": "N to 2 Al and 2 Ti; O to 2 Al and 2 Ti"}}, "at_the_top": {"bonds_to_the_slab_Å": {"N1–Al(s)": [1.95, 1.95], "N1–Ti(s)": [2.08, 2.1], "H2–Ti(s)": [2.07], "O3–Al(s)": [2.05, 2.06], "O3–Ti(s)": [2.26, 2.32]}, "own_bonds_Å": {"H2–O3": 1.12}, "bader_charge_e": -3.07, "bader_charges_e": {"N1": -2.06, "H2": 0.54, "O3": -1.55}, "work_function_eV": {"clean": 4.29, "with_it": 4.2}, "d_band_centre_of_the_bonded_atoms_when_clean_eV": 1.13, "largest_move_of_a_slab_atom_Å": 0.23, "wavenumbers_cm-1": "511i 216 302 328 424 549 745 1173 1504", "structure_Å": "N1 0.00 0.00 0.10; H2 0.00 -1.45 0.51; O3 -0.01 -2.56 0.33; Ti(s) 0.00 -1.29 -1.55; Ti(s) 0.01 1.52 -1.31; Al(s) 1.94 0.13 0.13; Al(s) -1.94 0.14 0.13; Ti(s) -0.01 -4.13 -1.37; Al(s) 2.03 -2.77 0.12; Al(s) -2.04 -2.76 0.13"}}, "run_times": ["a search for a fragment's poses with the learned potential PET-MAD (86 atoms): 223 s on 16 vCPUs (Intel Xeon).", "a search for a step's saddles with the learned potential PET-MAD (87 atoms): 413 s on 16 vCPUs (AMD EPYC).", "rev-vdW-DF2 search for a saddle and its ends in our DFT code, with the learned potential PET-MAD choosing the steps (87 atoms): 579 s on 16 vCPUs (AMD EPYC).", "rev-vdW-DF2 relaxation of a slab in our DFT code (84 atoms): 24 s on 16 vCPUs (AMD EPYC).", "rev-vdW-DF2 single point on a slab in our DFT code, with a search for lower electronic states, 3 runs (84 to 87 atoms): 16 to 643 s each on 16 vCPUs (AMD EPYC).", "r²SCAN+rVV10 single point on a slab in our DFT code, with a search for lower electronic states, 2 runs (84 to 87 atoms): 80 to 460 s each on 16 vCPUs (AMD EPYC, Intel Xeon).", "optB88-vdW single point on a slab in our DFT code, with a search for lower electronic states, 2 runs (84 to 87 atoms): 35 to 46 s each on 16 vCPUs (AMD EPYC).", "RPBE single point on a slab in our DFT code, with a search for lower electronic states, 2 runs (84 to 87 atoms): 23 to 45 s each on 16 vCPUs (AMD EPYC).", "searches for saddles and their ends with a learned potential, and not DFT (87 atoms): 14 s on one shared H100.", "rev-vdW-DF2 force constants of an adsorbate by finite differences in our DFT code (87 atoms): 218 s on 16 vCPUs (AMD EPYC)."]}